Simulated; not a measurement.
{"formula": "LaCu2SnN", "space_group": "Cmcm", "property": "plasma frequency and Fermi velocity", "method": {"name": "r²SCAN", "program": "The DFT code and BoltzTraP2 26.3.1", "known_error": "In our tests on 28 metals, its plasma frequencies missed the measured ones by 13% in the median and were mostly too high, most of all in the magnets Fe and FeSn, at 1.7 and 2.6 times the measured."}, "notes": ["BoltzTraP2 interpolated the bands from 220 irreducible k-points. The sums over the Fermi surface are at 300 K, without spin–orbit coupling. The plasma frequency is Drude's, unscreened. All electrons are taken to have one mean free path λ, which isn't calculated. Correlations that make electrons heavier are left out."], "structure": {"cell": {"a": 3.691, "b": 13.65, "c": 6.978}, "sites": [["La", "4c", 0, 0.4638, 0.25], ["Cu", "8f", 0, 0.1387, 0.0676], ["Sn", "4c", 0, 0.7428, 0.25], ["N", "4a", 0, 0, 0]], "relaxed_in": "r²SCAN", "starting_structure": "a calculated one from the Alexandria database"}, "values": {"plasma_frequency_eV": 4.21, "rms_fermi_velocity_1e5_m_per_s": 6.81, "resistivity_times_mean_free_path_1e-16_ohm_m2": 20.4, "lowest_plasma_frequency_eV": 2.39, "highest_plasma_frequency_eV": 5.06, "resistivity_times_mean_free_path_along_best_axis_1e-16_ohm_m2": 14.9, "resistivity_times_mean_free_path_along_worst_axis_1e-16_ohm_m2": 41.9}, "ground_state": {"method": "r²SCAN", "program": "dft", "energy_above_hull_meV_per_atom": 70, "magnetic_order": "none"}, "notes_on_the_results": {"notes": ["The plasma frequency is 5.06 eV along a, 4.68 along c and 2.39 along b, with a root mean square of 4.21. On their own k-mesh, these sums have 0.26 states per eV and atom at the Fermi level.", "The resistivity times λ is 14.9 × 10⁻¹⁶ Ω m² along a, 17.9 along c and 41.9 along b, with a harmonic mean of 20.4."]}, "run_times": {"this_property": ["r²SCAN single point with band energies, 3 runs (10 atoms, 270 k-points): from 7 s (bands at 98 k-points) to 23 s (bands at 320 k-points) on 16 vCPUs (AMD EPYC), summing to 40 s.", "BoltzTraP2, band interpolation and Boltzmann transport, 2 runs (10 atoms, 4 bands): 5 s (98 irreducible k-points) and 5 s (220 irreducible k-points) on 4 vCPUs (AMD EPYC).", "Together these used 11 vCPU-minutes."]}}